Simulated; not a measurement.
{"formula": "KAgCO3", "space_group": "Pcca", "property": "band gap under pressure", "method": {"name": "r²SCAN, from cells of slightly less and more volume with the shape and atoms relaxed, at 0 K", "program": "dft", "known_error": "In our tests of r²SCAN on nine mostly stiff crystals without moments, the gap's dE/d ln V was on average 1.0 eV from the measured one and its dE/dP 7 meV per GPa, though a soft crystal's error per GPa can be many times that."}, "notes": ["The remaining notes are on the crystal's structure and ground state.", "r²SCAN puts Cu's and Ag's filled d levels too high, so such a compound's gap is typically 0.8 to 1.5 eV too narrow, and can close."], "caution": "Some of these results are doubtful; see the notes after them.", "structure": {"cell": {"a": 5.687, "b": 10.29, "c": 5.882}, "sites": [["K", "4c", 0, 0.3615, 0.25], ["Ag", "4d", 0.25, 0, 0.1351], ["C", "4c", 0, 0.7453, 0.25], ["O", "4c", 0, 0.6216, 0.25], ["O", "8f", 0.1429, 0.1944, 0.6149]], "relaxed_in": "r²SCAN", "starting_structure": "a calculated one from the Materials Cloud three-dimensional crystals database, as copied in the data set Massive Atomic Diversity"}, "values": {"gap_slope_with_pressure_meV_per_GPa": 19.8, "gap_slope_with_log_volume_eV": -0.72, "least_direct_gap_slope_with_log_volume_eV": -0.92, "hydrostatic_bulk_modulus_GPa": 36.3}, "ground_state": {"method": "r²SCAN", "program": "dft", "energy_above_hull_meV_per_atom": 0, "band_gap_eV": 2.67, "magnetic_order": "none"}, "notes_on_the_results": {"notes": ["With 2% less and more volume (steps of 0.02 in ln V), and the shape and atoms relaxed, the pressure changes by +0.77 and −0.68 GPa, which is a bulk modulus of 36.3 GPa. Each 1% of volume changes a by 0.43%, b by 0.10% and c by 0.47%.", "The r²SCAN gap changes by +15 meV when squeezed and by −14 meV when stretched, so dE/d ln V is −0.72 eV and dE/dP is 19.8 meV per GPa.", "The least direct gap changes by +19 meV when squeezed and by −18 meV when stretched, so its dE/d ln V is −0.92 eV and its dE/dP is 25.4 meV per GPa.", "A slope of under 1 eV in the volume is within the method's error, so even its sign is unsure."]}, "run_times": {"this_property": ["r²SCAN relaxation in a fixed cell, 8 runs (24 atoms, 120 k-points): from 9 s (4 steps) to 40 s (6 steps) on 16 vCPUs, summing to 2.4 min.", "r²SCAN single point with band energies, 3 runs (24 atoms, 36 k-points, bands at 76 k-points): 12 to 26 s each on 16 vCPUs (Intel Xeon), summing to 59 s.", "Together these used 54 vCPU-minutes."]}}